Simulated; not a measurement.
{"what": "Modifying a surface, as before an etch: H replaced by I, on diamond(100)-(2×1), with one H on each dimer atom", "coverage": "12 exchanges in the cell, which is 11.9 per nm², or 3/4 for each (1×1) cell of the unreconstructed face", "series": "The coverage changes, through 1, 4, 8 and 12 in the cell.", "method": "Plane-wave PAW DFT in our DFT code, with a smooth cutoff centred on 570 eV, a Γ-centred 3×3 mesh, a dipole correction, and Gaussian smearing of 0.02 eV, extrapolated to zero. Slabs and gases were relaxed in r²SCAN+rVV10. RPBE, rev-vdW-DF2 and HSE06 are single points on the r²SCAN+rVV10 structures and lattice, and of those only rev-vdW-DF2 has dispersion. The cell keeps the untreated lattice, so a modified layer can be strained. Energies have no zero-point, thermal or spin–orbit terms, and none is a barrier. Each slab's energy had a search for lower electronic states, spin-polarised ones included (a lighter one in HSE06). Each gas is the lowest of a few shapes, in each functional's own lowest spin, which needn't be the measured ground state.", "starting_surface": "C₁₂₈H₃₂, over 101.2 Å². The slab was cut from the bulk crystal, with 8 atomic layers and a back of H-ended dimers. The lowest 3 layers and their H are held.", "search": "Basin hopping with short anneals, on the learned potentials PET-MAD-XS and PET-MAD-S (1.6), which have no spin, tried 14,852 structures, with the added atoms on the surface, in its bonds and beneath it. From the lowest, 200 more were tried on another learned potential. In at least one round the lowest there didn't count, as part of its layer had come off or stood too high. The lowest structures with other added elements were also tried here, first on a learned potential. The surface's own atoms could move, but none was added or lost beyond the exchange, which fixes only the net composition. A structure didn't count if a molecule had come off (but for a hydride that hydrogen bonds hold), if two like added atoms had bonded, if one lay among the held atoms, or if it stood over 6 Å above the starting top. DFT calculated 20 of them and relaxed 12, with PET-MAD-S choosing the optimiser's steps. DFT ranked them without spin, apart from the few that had a search for lower states, and then tried 8 of the others again with spin. The lowest in this cell needn't be the real surface's form, nor one that it can reach.", "known_errors": "This kind's check against measurements passed for structures, and missed for energies and levels. In r²SCAN+rVV10, 25 bond lengths of adatoms on metals, Si and Ge were off by a mean 1.3% (0.03 Å), and the commonest site was right in all 30 layers, though for I on Ni(100) the lowest structure was a rebuilt one, and not the measured overlayer. It overbound H, O, Cl and I on metals by a mean 12% of the bond to the free atom (0.41 eV in 14 cases, against a mark of 8%), and by 28% in the four with a halogen. On those 14, rev-vdW-DF2 erred by 12% and RPBE by 5%. They take the lowest calculated coverage, which can be below the measured one. In r²SCAN+rVV10, eight changes of a work function, ionisation energy or electron affinity were off by a mean 38% (0.51 eV, against a mark of 25%), and 11 of 12 measured signs were right. The largest error was 87% (2.6 eV), for O on diamond, where the search found a rebuilt layer that the real surface needn't have. No binding energy was checked on a semiconductor. Against nine measured enthalpies of reactions among main-group gases, the bare electronic energies were off by a mean 2% (0.16 eV) in r²SCAN+rVV10, 8% in RPBE, 5% in rev-vdW-DF2 and 2% in HSE06. Against four of tungsten's fluorides, which also lack spin–orbit coupling, r²SCAN+rVV10 overbound by a mean 7% (0.9 eV). Removal energies haven't been checked against measurements, and aren't etch rates. They can jump by several eV between coverages, with how well the hole heals. Of about 1,600 whose remaining atoms another calculation also reached, a fifth were over 10% lower with the rest in its lowest known form. RPBE's removal energies can be far below the others'. In one test each on Si, TiN and HfO₂, relaxing the slabs in RPBE at its own volume raised them by 1, 5 and 19% (up to 0.65 eV), which closed under a fifth of that difference. A second search, twice as hard and from another seed, ended over 0.05 eV a cell above or below the first in 3 of 78 plain overlayers, and in 33 of 76 rebuilt layers. Those 33 differed by a median 3% of the mean reaction energy (0.04 eV), and four by over 10%. On the same structures and one k-point, VASP differed from our DFT code by a mean 0.7% in both 173 reaction energies (0.01 eV) and 100 removal energies (0.03 eV). Lower structures can still have been missed. A rebuilt layer's shift of levels depends on the structure that its search ended in, which all the methods share. In 76 such layers a second search moved it by a mean 22% (0.24 eV) in r²SCAN+rVV10, and by up to 2 eV, with a change of sign. It moved 78 plain overlayers' shifts by a mean 4%, and seven of those by 0.05 to 0.5 eV.", "doubts": ["Some of these results are doubtful; see the notes after them."], "lowest_structure_in_r²SCAN+rVV10": "Back bonds broken in the cell, besides those of the atoms that were exchanged: 32. Added atoms that lie beneath a neighbour: 0. Atoms other than H, N, O, S and halogens that lie over 1.2 Å from the starting places that they best match: 18 C (up to 3.7 Å; 16 lifted by over 1.5 Å, and at most 3.4). With so many moved, another matching of the atoms could give far fewer broken and new bonds. New bonds among the surface's own atoms: 16 C–C. Of the added I, 6 pairs lie only 3.02 to 3.24 Å apart, against 2.67 in I₂(g). That is beyond our limit for a bond, and they may be partly bonded or only crowded.", "reaction_energies_eV (negative is downhill)": [{"reaction": "H(surface) + HI(g) → I(surface) + H₂(g)", "mean_from_the_starting_surface": {"r²SCAN+rVV10": 2.0, "RPBE": 2.23, "rev-vdW-DF2": 1.89, "HSE06": 2.53}, "methods_on_its_sign": "they agree", "mean_from_8_to_12_in_the_cell": {"r²SCAN+rVV10": 3.76, "RPBE": 3.23, "rev-vdW-DF2": 3.58, "HSE06": 4.51}}, {"reaction": "H(surface) + 1/2 I₂(g) → I(surface) + 1/2 H₂(g)", "mean_from_the_starting_surface": {"r²SCAN+rVV10": 1.95, "RPBE": 2.19, "rev-vdW-DF2": 1.88, "HSE06": 2.45}, "methods_on_its_sign": "they agree"}], "taking_off_an_atom": {"about": "The energy to take one atom of the surface into the gas, alone or with ligands from within 5 Å. PET-MAD-S ranked up to 12 unlike atoms that have enough within that reach, mostly with only their own and the nearest others, and DFT relaxed what the easiest of those left behind. That had no further search, so each value is an upper bound on its reaction's energy in this cell. A lone atom was taken from a modified site. Bonds and moves are net changes, since a like atom can drop into the hole. Only these products were tried.", "from_this_surface": [{"leaves_as": "CI₂(g)", "its_unpaired_electrons_in_r²SCAN+rVV10": 0, "energy_eV": {"r²SCAN+rVV10": 4.21, "RPBE": 1.89, "rev-vdW-DF2": 4.12, "HSE06": 3.69}, "methods_on_the_sign": "they agree", "bonds_cut": {"C–C": 2}, "net_bonds_gained_by_the_rest": {"C–I": 1}, "its_ligands": "It had 2 of its 2 ligands already.", "atoms_tried": 11, "largest_move_of_the_rest_Å": 2.19}, {"leaves_as": "CI₄(g)", "its_unpaired_electrons_in_r²SCAN+rVV10": 0, "energy_eV": {"r²SCAN+rVV10": 1.99, "RPBE": -1.29, "rev-vdW-DF2": 2.6, "HSE06": 0.51}, "methods_on_the_sign": "they disagree, though the two with dispersion agree", "bonds_cut": {"C–C": 2, "C–I": 3}, "its_ligands": "It had 1 of its 4 ligands, and took 3 from other atoms.", "atoms_tried": 12, "largest_move_of_the_rest_Å": 1.43}], "from_the_starting_surface": [{"leaves_as": "CH(g)", "its_unpaired_electrons_in_r²SCAN+rVV10": 1, "energy_eV": {"r²SCAN+rVV10": 10.74, "RPBE": 10.02, "rev-vdW-DF2": 10.79, "HSE06": 11.13}, "methods_on_the_sign": "they agree", "bonds_cut": {"C–C": 3}, "its_ligands": "It had 1 of its 1 ligand already.", "atoms_tried": 3, "largest_move_of_the_rest_Å": 0.38}]}, "the_modified_layer": {"about": "All in r²SCAN+rVV10, as means over each group. For the surface's own atoms, two numbers are the values before and after the modification. Bonds are judged by distance. A back bond joins two of the starting surface's atoms, other than H and terminal groups, and counts as broken once it's 25% longer or another atom has gone into it. ICOHP (more negative for a stronger covalent bond, and not a bond energy) and the bond order ICOBI come from our DFT code's own, still provisional projection, and compare only between bonds of the same elements. Bader's charges are left out where their basins are in doubt. Löwdin's depend on the projection, and show only trends.", "added_atoms": [{"atoms": "12 I, bonded to 1 C", "height_over_those_Å": 1.75, "Bader_charge_e": 0.17, "Löwdin_charge_e": 0.22, "I–C": {"length_Å": 2.162, "range_Å": [2.1, 2.26], "ICOHP_eV": -5.28, "ICOBI": 0.88}}], "lowest_and_highest_added_atom_over_the_starting_top_Å": [-0.78, 3.62], "mean_distance_to_the_nearest_like_added_atom_Å": {"I": 3.24}, "the_surface's_atoms": [{"atoms": "3 C, bonded to 1 I of the added atoms", "rise_Å": -0.17, "Bader_charge_e": [0.01, -0.17], "change_of_Löwdin_charge_e": -0.12, "back_bonds_an_atom": {"before": 4.0, "kept": 2.0, "broken": 2.0, "new": {"C": 1.0}}, "kept_back_bonds": {"to": "C", "length_Å": [1.561, 1.537], "ICOHP_eV": [-10.3, -10.88], "ICOBI": [0.949, 0.975]}}, {"atoms": "7 lifted C, bonded to 1 I of the added atoms", "rise_Å": 3.22, "Bader_charge_e": [0.01, -0.22], "change_of_Löwdin_charge_e": -0.15, "size_of_the_Hirshfeld_moment_μB": [0, 0.12], "back_bonds_an_atom": {"before": 4.0, "kept": 1.4, "broken": 2.6, "new": {"C": 0.6}}, "kept_back_bonds": {"to": "C", "length_Å": [1.538, 1.422], "ICOHP_eV": [-10.65, -15.16], "ICOBI": [0.972, 1.32]}}, {"atoms": "1 lifted C, bonded to 2 I of the added atoms", "rise_Å": 3.44, "Bader_charge_e": [0.01, -0.29], "change_of_Löwdin_charge_e": -0.22, "back_bonds_an_atom": {"before": 4.0, "kept": 2.0, "broken": 2.0}, "kept_back_bonds": {"to": "C", "length_Å": [1.538, 1.505], "ICOHP_eV": [-10.64, -12.44], "ICOBI": [0.973, 1.063]}}], "broken_back_bonds_in_the_cell": 32, "the_cell's_net_and_summed_absolute_moments_μB": {"after": [0.0, 3.5]}}, "levels_eV": {"about": "The edges are the highest filled and lowest empty levels on the mesh, from the vacuum over the top face. The whole slab's are often states of its untreated back, so the upper half's take only levels with a third or more of their weight above about the starting slab's middle, and can jump by 1 eV or more as a level crosses that share. They are a thin slab's, which may be surface states, and aren't the bulk's ionisation energy or electron affinity.", "edges": {"r²SCAN+rVV10": {"before": {"whole_slab": [-4.39, -0.44], "upper_half": [-4.39, -0.44]}, "after": {"whole_slab": [-4.31, -4.13], "upper_half": [-4.31, -4.13]}}, "HSE06": {"before": {"whole_slab": [-4.87, -0.55], "upper_half": [-4.87, -0.55]}, "after": {"whole_slab": [-4.46, -4.0], "upper_half": [-4.46, -4.0]}}}, "rise_of_the_vacuum_level_over_the_held_atoms'_potential": {"r²SCAN+rVV10": 1.58, "RPBE": 1.57, "rev-vdW-DF2": 1.52, "HSE06": 1.6}}, "other_structures": {"others_that_r²SCAN+rVV10_relaxed_to_within_0.01_to_0.2_eV_a_cell": 4, "some_with_other_sites_or_bonds (which needn't be the next lowest)": [{"r²SCAN+rVV10_energy_above_this_one_eV_a_cell": 0.13, "added_atoms": "11 I bonded to 1 C; 1 I bonded to 3 C. Broken bonds of the surface's own: 32. New ones: 16."}, {"r²SCAN+rVV10_energy_above_this_one_eV_a_cell": 0.14, "added_atoms": "11 I bonded to 1 C; 1 I bonded to 2 C. Broken bonds of the surface's own: 32. New ones: 16."}, {"r²SCAN+rVV10_energy_above_this_one_eV_a_cell": 0.14, "added_atoms": "12 I bonded to 1 C. Broken bonds of the surface's own: 36. New ones: 20."}]}, "structure": {"about": "Relaxed in r²SCAN+rVV10, in Cartesian Å, and without its 80 deepest atoms.", "cell": [[10.062, 0.0, 0.0], [0.0, 10.062, 0.0], [0.0, 0.0, 28.0]], "added": ["I 3.63 9.43 13.75", "I 9.07 0.31 13.72", "I 6.35 5.22 13.65", "I 3.17 4.71 13.39", "I 0.83 7.21 13.07", "I 9.30 4.05 12.98", "I 6.63 8.15 12.96", "I 6.04 1.86 12.78", "I 1.80 1.93 12.53", "I 6.22 2.52 9.45", "I 9.41 2.53 9.39", "I 3.04 2.46 9.35"], "others": ["C 6.34 9.94 11.73", "C 3.80 9.65 11.64", "C 8.89 0.09 11.61", "C 1.35 0.07 11.55", "C 6.25 5.31 11.52", "C 3.67 5.55 11.49", "C 8.81 5.42 11.43", "C 1.17 6.04 11.35", "C 5.04 9.72 11.00", "C 7.64 9.99 10.99", "C 0.08 9.98 10.95", "C 2.55 9.70 10.94", "C 4.97 5.44 10.89", "C 7.52 5.40 10.85", "C 2.46 5.79 10.76", "C 10.02 5.73 10.71", "C 7.60 9.80 9.56", "C 5.04 9.71 9.55", "C 0.05 9.71 9.53", "C 2.54 9.59 9.53", "C 4.98 5.37 9.41", "C 7.52 5.38 9.38", "C 2.47 5.47 9.35", "C 10.04 5.46 9.32", "C 6.32 9.82 8.87", "C 3.81 9.70 8.86", "C 8.83 9.79 8.86", "C 1.29 9.71 8.85", "C 6.26 5.19 8.74", "C 3.75 5.23 8.73", "C 8.76 5.22 8.70", "C 1.24 5.27 8.68", "H 6.29 7.50 8.27", "H 8.82 7.50 8.25", "H 3.77 7.48 8.24", "H 1.26 7.49 8.23", "C 6.30 9.57 7.38", "C 8.82 9.56 7.37", "C 3.79 9.54 7.37", "C 1.27 9.55 7.36", "C 3.76 4.66 7.34", "C 6.27 4.66 7.34", "C 6.28 3.02 7.33", "C 1.25 4.65 7.32", "C 8.79 4.66 7.32", "C 8.84 3.03 7.32", "C 3.73 3.02 7.32", "C 6.29 7.95 7.28", "C 8.81 7.95 7.27", "C 3.78 7.94 7.25", "C 1.26 7.95 7.25", "C 1.26 3.03 7.24", "C 5.04 9.96 6.56", "C 7.55 9.96 6.56", "C 7.55 2.62 6.56", "C 2.52 9.96 6.56", "C 0.01 9.96 6.56", "C 5.02 2.62 6.56", "C 5.02 4.97 6.51", "C 7.54 4.97 6.51", "C 0.01 2.64 6.50", "C 2.51 4.98 6.50", "C 10.05 4.98 6.49", "C 2.51 2.65 6.49", "C 7.55 7.64 6.48", "C 5.04 7.63 6.47", "C 0.00 7.64 6.46", "C 2.52 7.63 6.46"]}, "notes_on_the_results": {"doubts": ["In rev-vdW-DF2 the program warned of: uncompensated moments.", "In HSE06 the program warned of: unconfirmed state."]}, "run_times": ["r²SCAN+rVV10 relaxation of the starting surface in our DFT code, with other functionals' single points (160 atoms): 915 s on 16 vCPUs (Intel Xeon).", "r²SCAN+rVV10 relaxations of a gas in our DFT code, with other functionals' single points, 6 runs (2 to 5 atoms): 29 to 1,543 s each on 8 vCPUs (AMD EPYC, AMD EPYC 9755, Intel Xeon).", "relaxations with the treatment undone, on the learned potential PET-MAD-S (1.6): 269 s on 16 vCPUs (AMD EPYC 9755).", "r²SCAN+rVV10 relaxations of the surfaces that products leave behind, in our DFT code, with other functionals' single points, 2 runs (157 to 158 atoms): 6,052 to 25,389 s each on 16 vCPUs (Intel Xeon, Intel Xeon 6975P-C).", "HSE06 single points in our DFT code, from r²SCAN+rVV10's states, 2 runs (158 to 160 atoms): 101 to 231 s each on one H100.", "a look for atoms to remove, on the learned potential PET-MAD-S (1.6): 74 s on 16 vCPUs (Intel Xeon).", "basin hopping on the learned potentials PET-MAD-XS and PET-MAD-S (1.6), 2 runs (160 atoms): 5,776 to 10,931 s each on 16 vCPUs (AMD EPYC).", "random changes to structures, with no calculation: 20 s on 4 vCPUs (Intel Xeon).", "relaxations with a learned potential, and not DFT, 2 runs (160 atoms): 3 to 23 s each on one shared H100.", "r²SCAN+rVV10 relaxations of a coverage's candidates in our DFT code, with other functionals' single points, 2 runs (160 atoms): 15,206 to 21,486 s each on 16 vCPUs (Intel Xeon, Intel Xeon 6975P-C)."]}